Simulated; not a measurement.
{"formula": "Co8Pd", "space_group": "I4/mmm", "property": "orbital make-up of the electronic states", "method": {"name": "r²SCAN, with Löwdin's projections of the states", "program": "our DFT code", "known_error": "In our tests on 61 crystals, our DFT code and VASP agreed within 0.05 eV on a centre and 1 point on a share nine times in ten, but another choice of orbitals often changes a share by 10 to 60% of itself, and typically moves a centre by 0.1 eV, or by 0.3 for an early metal's d and 0.7 for a metal's p."}, "notes": ["Our DFT code projects the states on free atoms' orbitals, made orthogonal by Löwdin's method, and our own script averages over energy, so counts and shares are approximate.", "A shell's centre is the mean energy of the middle 80% of its filled states, over all its element's atoms, and its marks are the means around their 10% and 90% points. Its count includes its share of the bonds, so a formally empty shell has one too.", "Energies are from the Fermi level, and states are counted down to −12 eV. A shell may have gaps between its marks, so its centre is a mean and needn't be a level. Weight in a distant band can pull a mark far out, and the centre too.", "Densities of states are of both spins, and are converged to about 5%, except beside narrow peaks and in dips. Those at the Fermi level are averaged over about 0.1 eV, so beside a steep edge they take in its tail.", "The rest of the states lies in shells that aren't named, such as most elements' outer s, or in no orbital, as between the atoms. Most metals' empty p shells aren't projected on, so their neighbours' counts and shares take in part of that weight.", "The remaining notes are on the crystal's structure and ground state.", "r²SCAN puts the magnetic metals Cr, Fe and Co too low in energy beside many of their compounds, so one that has been made can seem unstable, most of all where that element is among its competing phases.", "r²SCAN can give a metal moments that are too large, or that the real one lacks, and can choose the wrong order."], "structure": {"cell": {"a": 7.598, "c": 3.545}, "sites": [["Co", "8h", 0.3275, 0.3275, 0], ["Co", "8i", 0.3382, 0, 0], ["Pd", "2a", 0, 0, 0]], "relaxed_in": "r²SCAN", "starting_structure": "a calculated one from the Alexandria database"}, "values": {"filled_shells": {"Co 3d": {"electrons_per_atom": 7.7, "centre_eV": -2.87, "lower_mark_eV": -5.0, "upper_mark_eV": -0.9}, "Pd 4d": {"electrons_per_atom": 9.3, "centre_eV": -3.99, "lower_mark_eV": -5.8, "upper_mark_eV": -1.5}}, "states_at_the_fermi_level_per_eV_per_atom": 0.69, "mean_states_per_eV_per_atom_in_ranges_from_the_fermi_level": {"−1.5 to 0 eV": 1.04, "−0.3 to 0 eV": 0.72, "0 to 0.3 eV": 0.78, "0 to 1.5 eV": 1.13}, "shares_at_the_fermi_level_percent": {"Co 3d": 80, "Pd 4d": 5, "the rest": 15}, "states_at_the_fermi_level_per_eV_per_atom_of_its_element": {"Co 3d": 0.62, "Pd 4d": 0.32}}, "ground_state": {"method": "r²SCAN", "program": "our DFT code", "energy_above_hull_meV_per_atom": 42, "magnetic_order": "ferromagnetic"}, "notes_on_the_results": {"notes": ["Within 1.5 eV of the Fermi level the density of states, per eV and atom and averaged over about 0.1 eV, is highest (1.91) at the lower end of that range. Within 1.5 eV of the Fermi level it is lowest (0.69) at −0.05 eV."]}, "run_times": {"this_property": ["Our DFT code, r²SCAN single point with density of states (9 atoms, 11×11×11 k-mesh, 20×20×20 k-mesh for the density of states, spin-polarised): 77 s on 16 vCPUs (AMD EPYC)."]}}